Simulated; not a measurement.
{"formula": "C17H16O3S", "space_group": "P-1", "property": "spin–orbit splittings at the band edges", "method": {"name": "r²SCAN with spin–orbit coupling", "program": "dft", "known_error": "In our tests on 11 semiconductors with no atom heavier than tellurium, r²SCAN's split-off energies were typically 5% under the measured ones (in Carrier and Wei, arXiv:cond-mat/0403409), while its gaps are usually too narrow, and its spin splittings have had only one test against measurement (Sakano et al., arXiv:1205.3005)."}, "notes": ["The bands, and so the gap, were made self-consistent with spin–orbit coupling, with no atom moved.", "The crystal has an inversion, which with time reversal keeps every level twofold, so no band's spins are split.", "Coordinates of k are in the reciprocal axes of the conventional cell.", "The remaining notes are on the crystal's structure and ground state.", "In a crystal of molecules, the gap in r²SCAN+rVV10 was typically 35 to 45% narrower than by G₀W₀ in our tests."], "values": {"r²SCAN_gap_without_the_coupling_eV": 3.18, "r²SCAN_gap_with_the_coupling_eV": 3.18, "valence_top_at": "zone-boundary point k = (0, 0.5, 0)", "conduction_bottom_at": "near k = (0.07, −0.33, 0.18)", "valence_spin_splitting_meV": 0, "valence_spin_splitting_coefficient_α_eV_Å": 0, "conduction_spin_splitting_meV": 0, "conduction_spin_splitting_coefficient_α_eV_Å": 0}, "structure": {"cell": {"a": 7.194, "b": 9.966, "c": 10.977, "alpha": 115.43, "beta": 88.75, "gamma": 106.92}, "sites": [["C", "2i", 0.082, 0.2494, 0.2097], ["C", "2i", 0.0554, 0.6574, 0.77], ["C", "2i", 0.0911, 0.6109, 0.8685], ["C", "2i", 0.1377, 0.8188, 0.3863], ["C", "2i", 0.156, 0.6193, 0.6559], ["C", "2i", 0.19, 0.8309, 0.268], ["C", "2i", 0.2043, 0.9542, 0.5059], ["C", "2i", 0.228, 0.5342, 0.8571], ["C", "2i", 0.2489, 0.1621, 0.8678], ["C", "2i", 0.269, 0.1197, 0.7233], ["C", "2i", 0.2895, 0.5382, 0.6405], ["C", "2i", 0.3034, 0.9725, 0.2688], ["C", "2i", 0.3206, 0.0968, 0.5119], ["C", "2i", 0.327, 0.4986, 0.7423], ["C", "2i", 0.352, 0.9796, 0.1374], ["C", "2i", 0.3704, 0.1062, 0.3916], ["C", "2i", 0.3621, 0.2019, 0.6548], ["H", "2i", -0.0061, 0.8742, 0.8559], ["H", "2i", 0.0104, 0.6369, 0.956], ["H", "2i", 0.0532, 0.7084, 0.3845], ["H", "2i", 0.1362, 0.2574, 0.3053], ["H", "2i", 0.0974, 0.1576, 0.8855], ["H", "2i", 0.1307, 0.6532, 0.5777], ["H", "2i", 0.1462, 0.726, 0.1724], ["H", "2i", 0.2061, 0.2873, 0.1605], ["H", "2i", 0.228, 0.9858, 0.0861], ["H", "2i", 0.2607, 0.5049, 0.9368], ["H", "2i", 0.2827, 0.0786, 0.8962], ["H", "2i", 0.3458, 0.2792, 0.932], ["H", "2i", 0.3645, 0.5083, 0.5507], ["H", "2i", 0.3862, 0.8753, 0.0667], ["H", "2i", 0.4622, 0.2149, 0.3938], ["H", "2i", 0.4756, 0.0828, 0.1545], ["O", "2i", 0.1731, 0.969, 0.6344], ["O", "2i", 0.3786, 0.5806, 0.3761], ["O", "2i", 0.4116, 0.5543, 0.1407], ["S", "2i", 0.4992, 0.3982, 0.7244]], "relaxed_in": "r²SCAN+rVV10", "starting_structure": "a measured one from the Crystallography Open Database"}, "ground_state": {"method": "r²SCAN+rVV10", "program": "dft", "energy_above_hull_meV_per_atom": 186, "magnetic_order": "none"}, "notes_on_the_results": {"notes": ["Without the coupling, neither edge is a threefold level that lies clear of the other bands, so no split-off energy is given.", "The remaining notes are on the crystal's structure and ground state.", "Its volume ends 6% smaller than in the measured structure from which it began. The calculation leaves out thermal and zero-point expansion."]}, "run_times": {"this_property": ["r²SCAN single point, 2 runs (74 atoms): 15 s (24 k-points) and 36 s (72 k-points) on 16 vCPUs (Intel Xeon).", "r²SCAN single point with band energies, 2 runs (74 atoms, 24 k-points): 28 s (bands at 36 k-points) and 47 s (bands at 77 k-points) on 16 vCPUs.", "r²SCAN+SOC single point with band energies (74 atoms, 24 k-points, with a search for the band edges over many further k-points): 39 s on 16 vCPUs (Intel Xeon).", "Together these used 44 vCPU-minutes."]}}